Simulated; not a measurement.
{"formula": "Ca2RhPdP2", "space_group": "Pmc2_1", "property": "Bader charges", "method": {"name": "r²SCAN, with Bader's analysis of the density", "program": "our DFT code", "known_error": "In our tests on over 100 crystals, our DFT code's and VASP's mean charges of an element differed by 0.01 e in the median, and by about 0.3 e at most, in perchlorates, where our DFT code's match a calculation with all the electrons."}, "notes": ["Sites are numbered by element in the order of the structure's list, and are given only where an element's atoms differ by 0.05 e or more.", "A Bader charge is not an oxidation state: in a salt it's usually smaller, and in an alloy it also counts how the atoms share the space.", "Our own script averages the atoms' charges, and gives any maximum of the density on a bond between two like atoms of a non-metal or metalloid to those atoms.", "Electrons between the atoms, as in an electride, count as an atom's unless the density has a maximum there."], "values": {"mean_charges_e": {"Ca": 1.43, "Rh": -0.63, "Pd": -0.59, "P": -0.83}, "charges_of_unlike_sites_e": {"P1": -1.11, "P2": -0.54}, "mean_basin_volumes_Å3": {"Ca": 13.3, "Rh": 22.7, "Pd": 23.0, "P": 22.4}}, "structure": {"cell": {"a": 4.26, "b": 8.23, "c": 6.681}, "sites": [["Ca", "2a", 0, 0.0922, 0], ["Ca", "2a", 0, 0.371, 0.4358], ["Rh", "2b", 0.5, 0.349, 0.0683], ["Pd", "2b", 0.5, 0.1543, 0.6849], ["P", "2b", 0.5, 0.1276, 0.3112], ["P", "2b", 0.5, 0.425, 0.7505]], "relaxed_in": "r²SCAN", "starting_structure": "a calculated one, made by putting other elements into a structure from the Materials Project or the Crystallography Open Database and relaxing it with the learned potential PET-OMat"}, "ground_state": {"method": "r²SCAN", "program": "our DFT code", "energy_above_hull_meV_per_atom": 10, "magnetic_order": "none"}, "run_times": {"this_property": ["Our DFT code, r²SCAN single point with Bader charges (12 atoms, 360 k-points): 59 s on 4 vCPUs (AMD EPYC)."]}}